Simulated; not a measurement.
{"material": "Zr6CoAs2", "space_group": "P-62m (189)", "method": "Plane-wave PAW DFT in our DFT code, on a perfect, fully ordered crystal, which may really be disordered, or stable only at another pressure or temperature. The main method, r²SCAN, relaxed it at 0 K within its space group, and searched its primitive cell for a lower electronic or magnetic state. Its Fermi surface is in r²SCAN, PBEsol, LAK (the meta-GGA of Lebeda, Aschebrock and Kümmel), HSE06 and r²SCAN with spin–orbit coupling, all from that structure and any moments, with no further search. Spin–orbit coupling is left out unless it's named. The interpolated bands were cut into sheets at a row of energies, for a thermal mean at 295 K, and Chambers's formula was summed over the electrons' semiclassical orbits on them, without magnetic breakdown. Except in any section on phonons, the scattering isn't calculated. Every state is assumed to have either the same mean free path λ or the same relaxation time, whose size then cancels from the weak-field Hall coefficient. In r²SCAN with spin–orbit coupling the sheets are the program's coarser ones, since the run with the usual ones failed. The Hall tensors for assumed scattering in r²SCAN with spin–orbit coupling, at 295 K, and any bands' parts of them, come instead from further runs, in which our own code summed the weak-field limit of Chambers's formula over the sheets' triangles, with no orbits. Those sheets were cut at the usual accuracy, though in r²SCAN with spin–orbit coupling without the program's optional refinement.", "definitions": "The Hall tensor R is that of E = (R B) × J, and is negative for electrons. Its mean is a third of its trace. The Hall density is 1/|eR|, from that mean, and counts the carriers only for a single round pocket. ρλ is the resistivity times an equal path, and its mean is that of the mean conductivity. The Hall mobility is the size of the mean R over the mean resistivity, so in an anisotropic metal it mixes directions. It's left out where the anisotropy is extreme, or puts it above the mobility for every choice of axes. The ballistic conductance is per area of the named plane. x lies along a, y in the plane of a and b, and z at right angles to both.", "tests": "Our tests, as shares of a Hall tensor's largest component (or of 0.5e-10 m³/C, if that is more), for assumed scattering: in the main method, finer meshes and sheets moved about 4,000 metals' tensors at 0 K by a median 0.3%, about one in 100 by over 10%, and the worst by 56%. Our own sum over the triangles stands in for the orbits where the usual sheets failed, where ρλ differs over tenfold between directions, or where the tensors at 0 and 295 K lie very far apart. In PBEsol, VASP with BoltzTraP2 repeated 131 cells of up to 8 atoms within a median 2.5% for equal paths and 5% for equal times, though a tenth were over about 20% off, and the worst 73%. The finer settings moved the mean transverse magnetoresistance at 100 T nm by a median 0.3% of itself and up to 20%, where it's over 0.001%. HSE06's k-mesh is twice as coarse as the others', and neither it nor the phonons' meshes were tested.", "lab_check": "Our Hall coefficients missed their lab check, which was fixed beforehand for equal paths. In 15 nonmagnetic compounds at room temperature, two of them silicides and none an aluminide, the main method's differed from the measured ones by a median 59%, with one sign wrong, and 5 of 14 elements' signs were wrong too. For equal times the compounds' differed by 57%, with no sign wrong. With the phonons' own scattering they differed by 39%, with no sign wrong, in the 14 that gave a value. Most of the measurements are of films or were read off figures, and three doubtful ones were left out. Other studies of three of our worst misses, which we looked for only afterwards, differ from those used by up to tenfold and lie nearer to ours, so these figures may overstate our errors up to twofold.", "doubts": ["Some of these results are doubtful; see the notes after them."], "with_the_phonons'_scattering": "Its phonons weren't calculated, so its stability is unchecked too.", "Hall_coefficient_at_295_K_for_assumed_scattering_1e-10_m3_C": {"r²SCAN": {"equal_mean_free_paths": {"field along a": -1.04, "field along c": 9.71, "mean": 2.54}, "equal_relaxation_times": {"field along a": -1.56, "field along c": 4.4, "mean": 0.428}}, "PBEsol": {"equal_mean_free_paths": {"field along a": -0.067, "field along c": 7.91, "mean": 2.59}, "equal_relaxation_times": {"field along a": -1.29, "field along c": 3.15, "mean": 0.19}}, "LAK": {"equal_mean_free_paths": {"field along a": -1.56, "field along c": 12.5, "mean": 3.12}, "equal_relaxation_times": {"field along a": -1.6, "field along c": 6.73, "mean": 1.18}}, "HSE06": {"equal_mean_free_paths": {"field along a": -1.86, "field along c": 16.5, "mean": 4.25}, "equal_relaxation_times": {"field along a": -1.99, "field along c": 10.6, "mean": 2.2}}, "r²SCAN with spin–orbit coupling": {"equal_mean_free_paths": {"field along a": -1.08, "field along c": 9.83, "mean": 2.55}, "equal_relaxation_times": {"field along a": -1.5, "field along c": 4.71, "mean": 0.571}}}, "its_mean_for_equal_paths": {"sign": "All 5 methods with a value have it positive, though they share that assumption.", "range_across_methods_1e-10_m3_C": 1.71, "as_percent_of_their_mean_size": 57.0}, "from_that_mean": {"r²SCAN": {"sign": "as of holes", "Hall_density_1e22_per_cm3": 2.45, "Hall_density_per_atom": 0.475, "Hall_mobility_for_each_nm_of_path_cm2_V_s": 1.64}, "PBEsol": {"sign": "as of holes", "Hall_density_1e22_per_cm3": 2.41, "Hall_density_per_atom": 0.466, "Hall_mobility_for_each_nm_of_path_cm2_V_s": 1.75}, "LAK": {"sign": "as of holes", "Hall_density_1e22_per_cm3": 2.0, "Hall_density_per_atom": 0.387, "Hall_mobility_for_each_nm_of_path_cm2_V_s": 1.96}, "HSE06": {"sign": "as of holes", "Hall_density_1e22_per_cm3": 1.47, "Hall_density_per_atom": 0.284, "Hall_mobility_for_each_nm_of_path_cm2_V_s": 2.61}, "r²SCAN with spin–orbit coupling": {"sign": "as of holes", "Hall_density_1e22_per_cm3": 2.45, "Hall_density_per_atom": 0.474, "Hall_mobility_for_each_nm_of_path_cm2_V_s": 1.64}}, "by_band_in_r²SCAN_for_equal_paths": {"about": "The bands near the Fermi level, upwards in energy, but for those with next to no part. Two that a screw axis sticks together on a face of the zone count as one.", "bands": [{"percent_of_the_conductivity": 19.1, "part_of_the_mean_Hall_coefficient_1e-10_m3_C": 0.476}, {"percent_of_the_conductivity": 16.8, "part_of_the_mean_Hall_coefficient_1e-10_m3_C": 0.164}, {"percent_of_the_conductivity": 20.8, "part_of_the_mean_Hall_coefficient_1e-10_m3_C": 1.33}, {"percent_of_the_conductivity": 26.3, "part_of_the_mean_Hall_coefficient_1e-10_m3_C": 0.559}, {"percent_of_the_conductivity": 16.9, "part_of_the_mean_Hall_coefficient_1e-10_m3_C": 0.012}]}, "magnetoresistance": {"about": "The rise of the resistivity in a field, in % and to no finer than 0.001, for equal paths. It depends only on the field times the path. A mean is over fields and currents along x, y and z. These values have no lab check.", "transverse_mean": {"r²SCAN": {"100 T nm": 1.3, "1000 T nm": 41.0}, "PBEsol": {"100 T nm": 1.8, "1000 T nm": 47.0}, "LAK": {"100 T nm": 1.0, "1000 T nm": 36.0}, "HSE06": {"100 T nm": 0.89, "1000 T nm": 33.0}, "r²SCAN with spin–orbit coupling": {"100 T nm": 1.3, "1000 T nm": 40.0}}, "longitudinal_mean": {"r²SCAN": {"100 T nm": 0.81, "1000 T nm": 21.0}, "PBEsol": {"100 T nm": 1.1, "1000 T nm": 23.0}, "LAK": {"100 T nm": 0.58, "1000 T nm": 20.0}, "HSE06": {"100 T nm": 0.52, "1000 T nm": 20.0}, "r²SCAN with spin–orbit coupling": {"100 T nm": 0.77, "1000 T nm": 21.0}}, "in_r²SCAN_at_100_T_nm": {"field along x": {"current along x": 1.1, "current along y": 2.7, "current along z": 0.64}, "field along y": {"current along x": 2.7, "current along y": 1.2, "current along z": 0.64}, "field along z": {"current along x": 0.68, "current along y": 0.68, "current along z": 0.12}}}, "Fermi_surface": {"r²SCAN": {"rho_lambda_1e-16_ohm_m2": {"along a": 33.8, "along c": 7.42, "mean": 15.5}, "mean_speed_1e5_m_s": 3.33, "ballistic_conductance_1e15_S_m2": {"(0001)": 0.772, "(10-10)": 0.281, "(11-20)": 0.284, "(10-11)": 0.69}}, "PBEsol": {"rho_lambda_1e-16_ohm_m2": {"along a": 29.4, "along c": 7.45, "mean": 14.8}, "mean_speed_1e5_m_s": 3.01, "ballistic_conductance_1e15_S_m2": {"(0001)": 0.783, "(10-10)": 0.313, "(11-20)": 0.316, "(10-11)": 0.702}}, "LAK": {"rho_lambda_1e-16_ohm_m2": {"along a": 38.3, "along c": 7.32, "mean": 15.9}, "mean_speed_1e5_m_s": 3.51, "ballistic_conductance_1e15_S_m2": {"(0001)": 0.77, "(10-10)": 0.255, "(11-20)": 0.257, "(10-11)": 0.688}}, "HSE06": {"rho_lambda_1e-16_ohm_m2": {"along a": 43.3, "along c": 7.25, "mean": 16.3}, "mean_speed_1e5_m_s": 4.49, "ballistic_conductance_1e15_S_m2": {"(0001)": 0.764, "(10-10)": 0.235, "(11-20)": 0.236, "(10-11)": 0.685}}, "r²SCAN with spin–orbit coupling": {"rho_lambda_1e-16_ohm_m2": {"along a": 34.5, "along c": 7.42, "mean": 15.6}, "mean_speed_1e5_m_s": 3.29, "ballistic_conductance_1e15_S_m2": {"(0001)": 0.77, "(10-10)": 0.276, "(11-20)": 0.278, "(10-11)": 0.689}}}, "at_0_K": {"Hall_coefficient_1e-10_m3_C": {"r²SCAN": {"equal_mean_free_paths": {"field along a": -1.58, "field along c": 10.0, "mean": 2.29}, "equal_relaxation_times": {"field along a": -1.71, "field along c": 4.37, "mean": 0.318}}}, "largest_change_of_a_component_with_finer_meshes_and_sheets_in_r²SCAN": {"equal_mean_free_paths": {"1e-10_m3_C": 0.03, "percent_of_the_largest_component": 0.3}, "equal_relaxation_times": {"1e-10_m3_C": 0.012, "percent_of_the_largest_component": 0.3}}}, "copper_calculated_likewise": {"Hall_coefficient_at_295_K_1e-10_m3_C": {"with_the_phonons'_scattering": {"r²SCAN": -0.399, "PBEsol": -0.389, "RPBE": -0.477}, "equal_mean_free_paths": {"r²SCAN": -0.357, "PBEsol": -0.358, "LAK": -0.35, "HSE06": -0.375}, "equal_relaxation_times": {"r²SCAN": -0.452, "PBEsol": -0.453, "LAK": -0.444, "HSE06": -0.472}}, "transverse_magnetoresistance_at_100_T_nm_percent": {"r²SCAN": 0.027, "PBEsol": 0.027, "LAK": 0.027, "HSE06": 0.028}}, "structure_in_r²SCAN": {"conventional_cell": {"lengths_A": [7.5079, 7.5079, 3.5711], "angles_deg": [90.0, 90.0, 120.0]}, "primitive_vectors_A": [[7.5079, 0.0, 0.0], [-3.7539, 6.502, 0.0], [0.0, 0.0, 3.5711]], "fractional_sites": [["Zr", 0.4134, 0.0, 0.0], ["Zr", 0.0, 0.4134, 0.0], ["Zr", 0.5866, 0.5866, 0.0], ["Zr", 0.754, 0.0, 0.5], ["Zr", 0.0, 0.754, 0.5], ["Zr", 0.246, 0.246, 0.5], ["Co", 0.0, 0.0, 0.0], ["As", 0.3333, 0.6667, 0.5], ["As", 0.6667, 0.3333, 0.5]]}, "notes_on_the_results": {"doubts": ["In HSE06 the program warned of a possible lower state, with a gap or unpaired spins, though true metals can get that warning too. None was searched for.", "In r²SCAN its ρλ differs 4.6-fold between directions, so a polycrystal's Hall coefficient can lie far from this mean."]}, "run_times": ["r²SCAN relaxation of the crystal, with a search for lower electronic states, in our DFT code (9 atoms): 94 s on 32 vCPUs (AMD EPYC).", "r²SCAN Fermi sheets at 295 K, with their orbits in a magnetic field, in our DFT code (9 atoms): 312 s on 16 vCPUs (Intel Xeon).", "r²SCAN Fermi sheets at 0 K, with their orbits in a magnetic field, in our DFT code, 2 runs (9 atoms): 27 to 46 s each on 16 vCPUs (AMD EPYC).", "PBEsol Fermi sheets at 295 K, with their orbits in a magnetic field, in our DFT code (9 atoms): 279 s on 16 vCPUs (Intel Xeon).", "LAK Fermi sheets at 295 K, with their orbits in a magnetic field, in our DFT code (9 atoms): 89 s on 16 vCPUs (Intel Xeon).", "HSE06 Fermi sheets at 295 K, with their orbits in a magnetic field, in our DFT code (9 atoms): 112 s on 16 vCPUs (AMD EPYC).", "r²SCAN with spin–orbit coupling Fermi sheets at 295 K, with their orbits in a magnetic field, in our DFT code, in which at least one calculation stopped for want of memory: 105 s on 16 vCPUs (AMD EPYC).", "r²SCAN with spin–orbit coupling Fermi sheets at 295 K, with their orbits in a magnetic field, in our DFT code (9 atoms): 84 s on 16 vCPUs (Intel Xeon).", "r²SCAN with spin–orbit coupling Fermi sheets at 295 K, for the sum over their triangles, in our DFT code (9 atoms): 256 s on 16 vCPUs (Intel Xeon)."]}